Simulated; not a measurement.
{"material": "amorphous Zr₆₄Si₃₆ oxide", "nominal_atomic_percent": {"O": 66.67, "Si": 12.0, "Zr": 21.33}, "how_its_cells_were_made": "The learned potential PET-MAD-S 1.6 cooled 6 melts of about 100 atoms (starting temperature 3700 to 4100 K) at 82 to 90 K/ps, with its pressure corrected to DFT's, to 45% of their starting temperature, and then to 300 K in a few ps. VASP, in r²SCAN+rVV10 without spin, then relaxed each glass's atoms and volume at 0 K. Springs kept the hot anions from pairing. So fast a quench leaves more disorder than a real glass has, and the composition may really crystallise or unmix.", "cell": "Number 5 of 6. One cell's values scatter about the glass's.", "atoms_in_the_cell": {"O": 66, "Si": 12, "Zr": 21}, "structure": {"method": "A learned potential's quench, last relaxed in r²SCAN+rVV10 by our DFT code.", "cubic_cell_side_angstrom": 10.821, "positions_angstrom": {"O": [[10.09, 5.42, 2.74], [10.17, 7.75, 3.9], [10.46, 7.98, 6.52], [2.86, 4.29, 7.07], [1.83, 9.65, 1.83], [3.07, 8.92, 4.36], [4.72, 6.98, 5.91], [4.96, 9.08, 0.25], [9.9, 1.18, 4.98], [7.06, 2.29, 1.0], [9.24, 8.96, 9.08], [3.98, 3.97, 0.94], [8.83, 6.31, 9.2], [7.71, 7.83, 1.67], [7.17, 4.79, 2.54], [6.07, 10.33, 8.96], [0.67, 10.21, 4.29], [0.14, 5.08, 8.18], [7.23, 5.74, 5.67], [0.77, 0.4, 8.56], [5.76, 9.93, 3.0], [3.64, 5.08, 9.42], [1.61, 7.49, 8.39], [4.96, 2.34, 6.41], [0.68, 3.96, 4.47], [8.02, 0.77, 2.89], [3.01, 10.14, 9.73], [2.59, 1.24, 5.16], [7.0, 7.82, 4.14], [2.1, 6.43, 5.87], [0.42, 9.33, 10.41], [4.92, 4.63, 4.95], [3.83, 1.28, 2.78], [1.57, 6.73, 3.39], [6.98, 8.03, 9.81], [8.92, 1.15, 9.51], [4.6, 6.9, 3.22], [5.84, 4.02, 9.94], [9.97, 10.49, 6.91], [0.24, 7.47, 1.31], [1.08, 3.93, 1.71], [2.08, 1.86, 10.49], [7.56, 0.69, 6.38], [9.67, 5.53, 5.74], [7.24, 10.27, 0.53], [0.51, 2.57, 7.25], [4.22, 7.89, 8.82], [1.29, 1.43, 2.69], [9.63, 9.84, 1.93], [5.33, 6.22, 0.52], [9.42, 3.73, 9.85], [8.09, 3.36, 5.05], [8.6, 9.62, 4.85], [10.47, 1.06, 0.59], [8.44, 4.24, 7.6], [5.48, 5.17, 7.51], [9.76, 2.84, 2.74], [3.12, 3.87, 3.48], [4.45, 1.1, 0.31], [1.66, 9.65, 6.64], [7.78, 7.81, 7.24], [6.43, 2.25, 8.41], [3.84, 1.52, 8.56], [5.14, 10.09, 5.93], [2.6, 7.85, 0.14], [5.9, 2.19, 3.51]], "Si": [[3.34, 0.89, 9.95], [8.19, 7.75, 8.79], [0.06, 4.01, 2.96], [8.92, 0.11, 5.79], [4.69, 4.92, 10.68], [8.39, 4.58, 6.01], [3.69, 8.69, 10.11], [9.47, 4.92, 8.71], [6.32, 9.42, 10.26], [5.63, 5.63, 6.01], [1.28, 8.59, 0.75], [0.07, 6.82, 2.76]], "Zr": [[6.37, 6.52, 2.18], [0.92, 4.4, 6.45], [2.47, 10.68, 3.43], [1.12, 8.28, 5.15], [8.71, 7.49, 5.51], [3.18, 6.47, 7.86], [3.26, 5.79, 4.14], [0.87, 0.75, 6.29], [4.63, 3.44, 8.18], [5.77, 0.88, 1.86], [5.82, 0.58, 7.29], [7.81, 9.41, 2.87], [7.71, 2.99, 3.11], [7.55, 2.7, 9.93], [5.08, 8.68, 4.62], [0.42, 9.09, 8.21], [4.18, 2.54, 4.59], [10.25, 0.74, 2.87], [0.08, 1.92, 9.54], [2.62, 2.72, 1.62], [9.37, 10.31, 10.78]]}}, "density": {"method": "The volume that VASP's r²SCAN+rVV10 gave after the learned potential's quench.", "known_error": "It was 4% from the measured density (root mean square) in 45 oxide glasses and dense films.", "g_per_cm3": 4.34}, "thermal_conductivity": {"method": "Calculated by the harmonic theory of Allen and Feldman, in r²SCAN+rVV10 without spin, by our plane-wave PAW DFT code. That relaxed the cell's atoms again at its volume, to 0.003 eV/Å, and found its force constants by perturbation theory, at 500 eV and Γ. They were interpolated to 4×4×4 wavevectors, with the long-ranged forces of the Born charges. A mode's diffusivity sums its couplings to the others by the heat flux, and we gave that sum's delta function a Gaussian's standard deviation of 1.3 meV, which is four spacings of the lower half of the modes. The modes have Bose–Einstein statistics, and the structure is frozen at every temperature. Anharmonicity, the long free paths of sound waves, any electrons' heat and a film's interfaces are left out.", "known_error": "It usually reads low, and it failed its check on films. For about 55 bulk oxide glasses at room temperature, it gave a median 0.8 of the measured value, and 0.65 to 1.1 for eight in ten. About a quarter of those were measured as diffusivities, which we multiplied by our own heat capacities. For 19 oxide and nitride films the median was 0.8 too, but that range was 0.5 to 1.6, and it predicted the changes between one laboratory's films no better than assuming none. In–Zn and In–Ga–Zn oxides read 0.45 to 0.75, and no oxide of Hf or Zr could be checked. Other temperatures are nearly unchecked, and the cold values can be much lower still, as Si₃N₄'s was at 100 K.", "at_300_k_w_per_m_k": 0.889, "along_x_y_and_z_at_300_k_w_per_m_k": [0.88, 0.927, 0.861], "by_temperature_w_per_m_k": {"100 K": 0.44, "150 K": 0.617, "200 K": 0.741, "250 K": 0.827, "300 K": 0.889, "400 K": 0.968, "500 K": 1.01, "600 K": 1.04}}, "dielectric_response": {"method": "Perturbation theory in r²SCAN+rVV10 by our DFT code, on a shifted 2×2×2 mesh, with the ions' part from the harmonic modes at Γ. One soft mode can dominate that part in a cell.", "known_error": "These weren't themselves checked against measurements. In 356 oxide cells both constants were a median 2% above those of a method in VASP, whose static constant erred by about 25% against measured oxides. That one was 1.6 to 1.8 times too high for five of nine films with much La or Zr, and only 0.4 to 0.6 of the four highest measured constants, those of Nb₂O₅, SrTa₂O₆, LaLuO₃ and a bismuth borate.", "electronic_dielectric_constant": 3.75, "static_dielectric_constant": 14.8, "mean_born_charges_e": {"O": -2.23, "Si": 3.56, "Zr": 4.98}}, "run_times": ["r²SCAN+rVV10 relaxation, perturbation theory with a field and Allen–Feldman sums in our DFT code (99 atoms): 439 s on 16 vCPUs (AMD EPYC)."]}